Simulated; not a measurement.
{"formula": "Ti2Cu3", "space_group": "I4/mmm", "property": "surface energy and work function", "of": {"face": "(1 0 3)", "termination": "half a plane of Cu, with Ti at 0.48 Å, Cu at 0.99 Å and Cu at 1.61 Å beneath it as cut"}, "method": {"name": "r²SCAN on a slab", "program": "dft", "known_error": "In our r²SCAN tests on four faces of Fe and Ni, work functions were 0.25 to 1.0 eV too low, and Fe's mean surface energy matched measurement; other magnets' are untested."}, "notes": ["The slab was started in the crystal's magnetic order, and no other was tried at the face.", "The surface stress is rough: in our test on one face of a metal, it went from 0.8 to 1.9 N/m with the mesh and the thickness.", "The moments are sizes, for each element's outermost atoms, however deep those lie. Each is within a sphere whose radius is about 0.4 of its atom's shortest bond, so a change in that bond at the face changes the value by that alone.", "The cut leaves half of one plane on each side, and a face that ends in a whole plane can have very different values.", "The cut breaks 38.0 Ti–Cu (2.62 to 2.68 Å), 15.2 Cu–Cu (2.52 to 3.10 Å) and 7.6 Ti–Ti (3.10 Å) bonds per nm², for the two new faces together.", "The slab is bare and stoichiometric. A learned potential (PET-OMat) chose its cut and starting positions, from which r²SCAN relaxed it, with its middle held. A reconstruction may have been missed, and no other thickness was tried.", "The remaining notes are on the crystal's structure and ground state.", "A real form can lie above another if it is made at high pressure or temperature. DFT can also misrank two forms, as r²SCAN puts rutile above anatase, and hcp Co above bcc.", "r²SCAN can give a metal moments that are too large, or that the real one lacks, and can choose the wrong order."], "caution": "The crystal's structure or ground state is in some doubt; see the notes after the results.", "values": {"surface_energy_J_per_m2": 2.12, "work_function_eV": 3.97, "tensile_surface_stress_averaged_over_directions_N_per_m": 1.6, "outer_atoms_move_out_from_slab_middle_A": {"Cu": -0.1}, "moment_within_spheres_of_topmost_atoms_μB": {"Ti": 1.22}, "their_moment_within_spheres_in_the_crystal_μB": {"Ti": 0.48}}, "structure": {"cell": {"a": 3.099, "c": 14.207}, "sites": [["Ti", "4e", 0, 0, 0.3952], ["Cu", "2a", 0, 0, 0], ["Cu", "4e", 0, 0, 0.2062]], "relaxed_in": "r²SCAN", "starting_structure": "a calculated one from the Materials Project", "slab": {"atoms": 40, "thickness_A": 10.4, "surface_cell": {"a": 3.1, "b": 16.98, "gamma": 90.0}}}, "ground_state": {"method": "r²SCAN", "program": "dft", "energy_above_hull_meV_per_atom": 40, "magnetic_order": "antiferromagnetic", "kind_of_order_is_decided_in_this_method": false}, "notes_on_the_results": {"notes": ["Another cut of this face gives 2.13 J/m², as the mean of its two sides.", "The remaining notes are on the crystal's structure and ground state.", "Another structure of this formula, a measured one (COD 1525232) in space group P4/nmm, lies 38 meV per atom below the crystal.", "The magnetic order is undecided, since the lowest states are too close to rank with confidence."]}, "run_times": {"this_property": ["The learned potential PET-OMat, first guess at the structure, which DFT may not use (10 atoms): 8 s on 4 vCPUs (Intel Xeon).", "The learned potential PET-OMat, screening and relaxations of candidate slabs, 4 runs (at most 96 atoms): from 37 s (1 face) to 4.1 min (14 faces) on 16 vCPUs (AMD EPYC), summing to 7.6 min.", "r²SCAN relaxation in a fixed cell, 6 runs (spin-polarised, cell with vacuum): from 17 s (10 atoms, 144 k-points, 4 steps) to 5.8 min (40 atoms, 36 k-points, 6 steps) on 16 vCPUs (AMD EPYC), summing to 19 min.", "r²SCAN single point, 9 runs (spin-polarised): from 18 s (10 atoms, 324 k-points, cell with vacuum) to 4.2 min (40 atoms, 72 k-points, cell with vacuum) on 16 vCPUs (AMD EPYC), summing to 22 min.", "Together these used 13 vCPU-hours.", "These runs were for 6 cuts of its faces together."]}}